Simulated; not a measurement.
{"formula": "Ca2TiIrO6", "space_group": "P2_1/c", "property": "electronic permittivity and Born charges", "method": {"name": "HSE06 perturbation theory, with the ions held, on the structure from r²SCAN, in its magnetic order", "program": "dft", "known_error": "In our tests of HSE06 on 15 magnetic insulators, beside four in which it gave no value or didn't finish, the electronic permittivity was typically 6% from the measured one, and no crystal's mean error was much over 10%, except in two compounds of Eu, whose values were 20 and 51% too high, but no tested crystal had a moment on a 4d or 5d metal."}, "notes": ["HSE06, or a U, can also open a gap in a crystal that is really a metal, and an insulator's response then doesn't apply to it.", "The indices and the reflectance, at normal incidence, hold well below the gap and above the vibrations, and the polarisability is by Clausius and Mossotti's relation. A single permittivity is a mean over directions, and the single index and the reflectance follow from the mean electronic permittivity. The principal indices are listed lowest first, and the birefringence is their spread.", "Tensors have x along a and y in the plane of a and b, and a Born tensor is that of the atom at its site's listed position, with a row for each direction of the field. An element's sites are numbered in the structure's order.", "The structure's stability wasn't tested in HSE06.", "The remaining notes are on the crystal's structure and ground state.", "Without a U, r²SCAN can turn an insulating oxide or halide with moments into a metal.", "The magnetic orders were compared without spin–orbit coupling, which is strong on Ir, and can change which is lowest.", "r²SCAN can give a metal moments that are too large, or that the real one lacks, and can choose the wrong order."], "caution": "Some of these results are doubtful; see the notes after them.", "structure": {"cell": {"a": 5.37, "b": 5.498, "c": 9.342, "beta": 124.99}, "sites": [["Ca", "4e", 0.2616, 0.0495, 0.7503], ["Ti", "2a", 0, 0, 0], ["Ir", "2d", 0.5, 0, 0.5], ["O", "4e", 0.1644, 0.0215, 0.2472], ["O", "4e", 0.2456, 0.7104, 0.0442], ["O", "4e", 0.3359, 0.2038, 0.0424]], "relaxed_in": "r²SCAN", "starting_structure": "a calculated one from the Materials Project"}, "values": {"electronic_permittivity": 6.95, "refractive_index": 2.64, "principal_refractive_indices": [2.528, 2.626, 2.752], "birefringence": 0.224, "reflectance_below_the_gap": 0.203, "electronic_polarisability_Å3_per_formula_unit": 17.9, "electronic_permittivity_tensor": [[6.39, 0, -0.06], [0, 6.9, 0], [-0.06, 0, 7.57]], "born_charges_e": [{"site": "Ca", "mean": 2.47, "tensor": [[2.45, 0.07, -0.01], [-0.4, 2.49, 0.07], [0.01, 0.06, 2.45]]}, {"site": "Ti", "mean": 7.4, "tensor": [[7.24, -0.65, 1.26], [1.24, 7.39, 0.06], [-1.22, 0.07, 7.58]]}, {"site": "Ir", "mean": 4.18, "tensor": [[3.56, -1.4, -0.03], [-1.16, 4.38, 0.55], [0.2, -0.13, 4.61]]}, {"site": "O1", "mean": -2.81, "tensor": [[-1.67, 0.09, -0.14], [-0.07, -1.58, -0.21], [0.23, 0.01, -5.17]]}, {"site": "O2", "mean": -2.6, "tensor": [[-2.9, 1.66, -0.39], [1.26, -3.35, 0.4], [0.19, 0.08, -1.56]]}, {"site": "O3", "mean": -2.85, "tensor": [[-3.29, -1.75, -0.07], [-2.04, -3.44, -0.04], [0.08, 0.15, -1.81]]}]}, "ground_state": {"method": "r²SCAN", "program": "dft", "energy_above_hull_meV_per_atom": 23, "magnetic_order": "ferromagnetic"}, "notes_on_the_results": {"notes": ["The crystal has no gap in r²SCAN, and a separate run found one of 1.03 eV in HSE06. That gap is without spin–orbit coupling, which could narrow or close it.", "Where the gap without exact exchange is narrow or closed, as it is here, HSE06's electronic permittivity can be far off.", "The remaining notes are on the crystal's structure and ground state.", "Spin–orbit coupling takes the ground state's largest spin moment from 0.44 to 0.19 μB."]}, "run_times": {"this_property": ["HSE06 single point (20 atoms, 36 k-points, spin-polarised): 48 s on 16 vCPUs (AMD EPYC).", "HSE06 DFPT permittivity and Born charges with their ground state (20 atoms, 36 k-points, further k-points of its own for the field's response, spin-polarised): 18 min on 32 vCPUs (Intel Xeon).", "Together these used 9.8 vCPU-hours."]}}